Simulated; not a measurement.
{"formula": "CuAu3Zn6", "space_group": "P2_1/m", "property": "Bader charges", "method": {"name": "r²SCAN, with Bader's analysis of the density", "program": "our DFT code", "known_error": "In our tests on over 100 crystals, our DFT code's and VASP's mean charges of an element differed by 0.01 e in the median, and by about 0.3 e at most, in perchlorates, where our DFT code's match a calculation with all the electrons."}, "notes": ["Sites are numbered by element in the order of the structure's list, and are given only where an element's atoms differ by 0.05 e or more.", "A Bader charge is not an oxidation state: in a salt it's usually smaller, and in an alloy it also counts how the atoms share the space.", "Our own script averages the atoms' charges, and gives any maximum of the density on a bond between two like atoms of a non-metal or metalloid to those atoms.", "Electrons between the atoms, as in an electride, count as an atom's unless the density has a maximum there.", "The values leave out spin–orbit coupling."], "structure": {"cell": {"a": 7.376, "b": 4.418, "c": 9.624, "beta": 109.99}, "sites": [["Cu", "2e", 0.1014, 0.25, 0.0651], ["Au", "2e", 0.3289, 0.25, 0.8794], ["Au", "2e", 0.7007, 0.25, 0.4784], ["Au", "2e", 0.917, 0.25, 0.2705], ["Zn", "2e", 0.1047, 0.25, 0.5709], ["Zn", "2e", 0.2985, 0.25, 0.3558], ["Zn", "2e", 0.4937, 0.25, 0.1732], ["Zn", "2e", 0.4999, 0.25, 0.6666], ["Zn", "2e", 0.7253, 0.25, 0.9697], ["Zn", "2e", 0.9125, 0.25, 0.7861]], "relaxed_in": "r²SCAN", "starting_structure": "a calculated one from the Alexandria database"}, "values": {"mean_charges_e": {"Cu": -0.05, "Au": -0.73, "Zn": 0.37}, "charges_of_unlike_sites_e": {"Au1": -0.7, "Au2": -0.83, "Au3": -0.65, "Zn1": 0.51, "Zn2": 0.34, "Zn3": 0.38, "Zn4": 0.31, "Zn5": 0.35, "Zn6": 0.35}, "mean_basin_volumes_Å3": {"Cu": 12.9, "Au": 20.1, "Zn": 12.3}}, "ground_state": {"method": "r²SCAN", "program": "our DFT code", "energy_above_hull_meV_per_atom": 20, "magnetic_order": "none"}, "run_times": {"this_property": ["Our DFT code, r²SCAN single point with Bader charges (20 atoms, 320 k-points): 42 s on 16 vCPUs (AMD EPYC)."]}}